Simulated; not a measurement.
{"material": "amorphous Ta₁O₁.₈₂N₀.₄₅ on Ga₂AsP", "family": "amorphous insulators on silicon, germanium and other cubic channels", "design": {"channel": "Ga2AsP", "host": "Ta", "guest": null, "share": 0.1, "nitrogen": 0.2}, "what": "one periodic stack of amorphous Ta₁O₁.₈₂N₀.₄₅ and Ga₂AsP(001), with two interfaces", "formula": "Ga48Ta37As20N19O76P20", "method": "A stack is periodic, with two abrupt interfaces on Ga₂AsP(001), and has no native oxide, interlayer, hydrogen or fixed charge. Both of the channel's faces end in Ga. The insulator has just enough extra anions to take the electrons of the faces' cut bonds. The channel is an unstrained, ordered cell of eight atoms, and not a random alloy. The insulator was melted and quenched between the faces by the learned potential PET-MAD, with every mass set to 25 u, under restraints that keep the channel whole, its back bonds free of anions, the anions apart and the film unpolarised. Then r²SCAN relaxed it for up to about eight steps at one k-point, with the channel's inner planes held, and lined up the two sides by the potentials at their atoms. The insulator's edges are medians over 6 cells of the glass alone, which PET-MAD quenched and r²SCAN relaxed. They are from PBE0 with 1/ε∞ of exact exchange, in one snapshot of PET-MAD's zero-point and 300 K vibrations. The channel's edges are HSE06's at r²SCAN's lattice, with the valence edge raised as spin–orbit coupling raises r²SCAN's. The code is our DFT code, but for the channel's lattice and spin–orbit shift and the glass's ε∞, which are VASP's.", "check_against_measurements": {"summary": "This method failed its check, against internal photoemission from one group on 12 channels and photoemission from seven groups on silicon. Between channels, a change in the insulator's conduction edge over the channel's valence edge was 0.68 eV off (root mean square), where 0.5 was allowed and predicting no change gives 0.70. A change of insulator was 0.69 eV off for electrons, against 0.64, and 0.87 for holes, against 0.92. Without silica, both were about twice as far off as predicting no change. Against internal photoemission, the conduction edges of insulators other than silica lay 0.5 eV too low on silicon, on average, and 0.5 eV too high on germanium. Barriers for holes were 0.7 eV too high on average, and Al₂O₃'s and HfO₂'s on silicon 0.9 to 2.3 eV too high. Nine of the alloy channels weren't compared, SiGe among them. The channel's gap, which the barrier for electrons subtracts, is unchecked, as are the density, the permittivity and the bonds.", "properties": {}}, "caveats": ["The potential feels no long-range field, and it sets where the ions near the interface end up, and so the interface's dipole. Melting eight pairs again in r²SCAN moved their mean barriers by up to 0.7 eV, and the standard errors leave that out.", "A stack has a gap if r²SCAN gives it over 0.3 eV at its one k-point. The others are averaged in, and the mean is unsound if they are the majority.", "By our own rule, a cell is partly crystallised if its cations' strongest Bragg peak is over half a perfect crystal's. Glassy ones have 0.15 to 0.4 of it, and some lie between.", "The hybrid's gaps of these glasses can miss those of real films by about 2 eV either way. Silica's is 9.9 eV against a measured 8.9 (Afanas'ev and Stesmans, 2000)."], "this_stack": {"electron_barrier_ev": 0.191, "hole_barrier_ev": 2.168, "r2scan_gap_at_one_k_point_ev": 1.369}, "mean_of_all_stacks": {"electron_barrier_ev": 0.449, "hole_barrier_ev": 1.912, "percent_with_a_gap": 100.0}, "partly_crystallised": false, "strongest_bragg_peak_of_the_cations": 0.242, "mean_atom_of_the_channel_faces": {"bonds_to_insulator_anions": 2.062, "bonds_to_insulator_cations": 0.0, "bonds_along_the_face": 0.0, "share_with_under_four_bonds": 0.062}, "largest_force_left_ev_angstrom": 0.116, "quench_ps": 13.8, "structure_from_learned_potential": {"lattice_angstrom": [[11.115, 0.0, 0.0], [0.0, 11.115, 0.0], [0.0, 0.0, 31.232]], "sites_fractional": [["Ga", 0.0616, 0.0247, 0.4498], ["Ga", 0.2309, 0.2831, 0.4478], ["Ga", 0.9925, 0.508, 0.4459], ["Ga", 0.3139, 0.7802, 0.454], ["Ga", 0.5074, 0.0104, 0.4437], ["Ga", 0.7235, 0.2056, 0.4469], ["Ga", 0.4751, 0.4683, 0.4456], ["Ga", 0.7501, 0.7562, 0.4404], ["P", 0.1103, 0.3812, 0.3966], ["As", 0.3658, 0.1367, 0.4047], ["P", 0.1517, 0.8749, 0.4069], ["As", 0.3858, 0.6278, 0.401], ["P", 0.6225, 0.3605, 0.4038], ["As", 0.8824, 0.1078, 0.4042], ["P", 0.6226, 0.8774, 0.4], ["As", 0.8735, 0.6297, 0.3973], ["Ga", 0.9986, 0.2439, 0.3565], ["Ga", 0.2506, 0.0053, 0.3576], ["Ga", 0.0138, 0.7565, 0.3578], ["Ga", 0.2444, 0.5043, 0.3569], ["Ga", 0.5013, 0.2466, 0.357], ["Ga", 0.75, 0.9995, 0.3561], ["Ga", 0.5064, 0.7486, 0.3548], ["Ga", 0.7397, 0.4946, 0.3572], ["P", 0.125, 0.125, 0.3114], ["As", 0.375, 0.375, 0.3114], ["P", 0.125, 0.625, 0.3114], ["As", 0.375, 0.875, 0.3114], ["P", 0.625, 0.125, 0.3114], ["As", 0.875, 0.375, 0.3114], ["P", 0.625, 0.625, 0.3114], ["As", 0.875, 0.875, 0.3114], ["Ga", 0.0044, 0.0, 0.2669], ["Ga", 0.2456, 0.25, 0.2669], ["Ga", 0.0044, 0.5, 0.2669], ["Ga", 0.2456, 0.75, 0.2669], ["Ga", 0.5044, 0.0, 0.2669], ["Ga", 0.7456, 0.25, 0.2669], ["Ga", 0.5044, 0.5, 0.2669], ["Ga", 0.7456, 0.75, 0.2669], ["P", 0.125, 0.375, 0.2224], ["As", 0.375, 0.125, 0.2224], ["P", 0.125, 0.875, 0.2224], ["As", 0.375, 0.625, 0.2224], ["P", 0.625, 0.375, 0.2224], ["As", 0.875, 0.125, 0.2224], ["P", 0.625, 0.875, 0.2224], ["As", 0.875, 0.625, 0.2224], ["Ga", 0.0044, 0.25, 0.1779], ["Ga", 0.2456, 0.0, 0.1779], ["Ga", 0.0044, 0.75, 0.1779], ["Ga", 0.2456, 0.5, 0.1779], ["Ga", 0.5044, 0.25, 0.1779], ["Ga", 0.7456, 0.0, 0.1779], ["Ga", 0.5044, 0.75, 0.1779], ["Ga", 0.7456, 0.5, 0.1779], ["P", 0.125, 0.125, 0.1335], ["As", 0.375, 0.375, 0.1335], ["P", 0.125, 0.625, 0.1335], ["As", 0.375, 0.875, 0.1335], ["P", 0.625, 0.125, 0.1335], ["As", 0.875, 0.375, 0.1335], ["P", 0.625, 0.625, 0.1335], ["As", 0.875, 0.875, 0.1335], ["Ga", 0.0068, 0.9994, 0.0875], ["Ga", 0.2505, 0.2449, 0.0894], ["Ga", 0.0027, 0.508, 0.0878], ["Ga", 0.244, 0.7469, 0.0907], ["Ga", 0.4994, 0.0112, 0.0885], ["Ga", 0.7411, 0.2521, 0.0885], ["Ga", 0.5033, 0.5032, 0.0875], ["Ga", 0.7426, 0.7498, 0.0913], ["P", 0.1376, 0.3812, 0.0452], ["As", 0.3855, 0.1439, 0.0425], ["P", 0.1324, 0.8684, 0.0458], ["As", 0.3697, 0.6293, 0.0435], ["P", 0.6217, 0.3765, 0.0425], ["As", 0.868, 0.1251, 0.0433], ["P", 0.627, 0.8788, 0.0488], ["As", 0.8647, 0.6315, 0.0449], ["Ga", 0.9761, 0.2908, 0.013], ["Ga", 0.2664, 0.9955, 0.0063], ["Ga", 0.981, 0.774, 0.0028], ["Ga", 0.2756, 0.4793, 0.9968], ["Ga", 0.5197, 0.2877, 0.9826], ["Ga", 0.765, 0.9662, 0.0003], ["Ga", 0.4767, 0.7878, 0.0062], ["Ga", 0.7601, 0.4796, 0.9992], ["Ta", 0.0415, 0.8343, 0.8483], ["O", 0.0447, 0.4501, 0.6453], ["Ta", 0.6862, 0.4036, 0.8974], ["O", 0.4823, 0.5745, 0.806], ["Ta", 0.1021, 0.6608, 0.7584], ["O", 0.2853, 0.2886, 0.8858], ["O", 0.4301, 0.8005, 0.8195], ["O", 0.9622, 0.3679, 0.5685], ["N", 0.2118, 0.3048, 0.6426], ["O", 0.5851, 0.3934, 0.6497], ["O", 0.9985, 0.6841, 0.6328], ["Ta", 0.5316, 0.3757, 0.7053], ["O", 0.1661, 0.2564, 0.5567], ["Ta", 0.6522, 0.5071, 0.6064], ["N", 0.8806, 0.4414, 0.8934], ["O", 0.3134, 0.6745, 0.5005], ["O", 0.6938, 0.8961, 0.7515], ["O", 0.1441, 0.0641, 0.9737], ["Ta", 0.7504, 0.8088, 0.5523], ["O", 0.3959, 0.3904, 0.9675], ["O", 0.8475, 0.0548, 0.9145], ["Ta", 0.1658, 0.1395, 0.6509], ["O", 0.9854, 0.2988, 0.8187], ["N", 0.5249, 0.0557, 0.7894], ["Ta", 0.7518, 0.9328, 0.8921], ["N", 0.1233, 0.0901, 0.7101], ["Ta", 0.6226, 0.046, 0.7365], ["O", 0.428, 0.6331, 0.8906], ["O", 0.5139, 0.416, 0.8939], ["O", 0.2325, 0.5188, 0.9411], ["N", 0.3917, 0.0316, 0.8747], ["O", 0.4999, 0.5913, 0.603], ["O", 0.1439, 0.3587, 0.7317], ["N", 0.5402, 0.9868, 0.6847], ["O", 0.2762, 0.5037, 0.8512], ["O", 0.3139, 0.0551, 0.6534], ["N", 0.3781, 0.8139, 0.5772], ["O", 0.1022, 0.9483, 0.5049], ["O", 0.1141, 0.6128, 0.4627], ["Ta", 0.3756, 0.6928, 0.6217], ["O", 0.7296, 0.1585, 0.774], ["N", 0.6535, 0.041, 0.8576], ["O", 0.2326, 0.8144, 0.6536], ["O", 0.5228, 0.0314, 0.5938], ["Ta", 0.345, 0.4503, 0.9033], ["O", 0.7812, 0.0883, 0.6065], ["N", 0.9059, 0.7158, 0.7104], ["O", 0.4831, 0.1504, 0.9508], ["O", 0.9747, 0.6793, 0.8704], ["Ta", 0.9259, 0.2885, 0.8748], ["O", 0.2752, 0.5611, 0.6401], ["O", 0.7608, 0.2416, 0.8724], ["O", 0.5899, 0.542, 0.4815], ["Ta", 0.1624, 0.0795, 0.5342], ["O", 0.0192, 0.2013, 0.9141], ["N", 0.1125, 0.5941, 0.7031], ["N", 0.6849, 0.4257, 0.5574], ["O", 0.0764, 0.4073, 0.4926], ["Ta", 0.8851, 0.6171, 0.9136], ["O", 0.2618, 0.6472, 0.7759], ["O", 0.3293, 0.0599, 0.5379], ["O", 0.2439, 0.1324, 0.7982], ["O", 0.7243, 0.6491, 0.5731], ["Ta", 0.0657, 0.797, 0.6708], ["Ta", 0.1854, 0.9975, 0.7573], ["Ta", 0.4484, 0.9347, 0.5461], ["Ta", 0.2235, 0.5334, 0.499], ["O", 0.9326, 0.2195, 0.7366], ["O", 0.1064, 0.9475, 0.8103], ["O", 0.615, 0.105, 0.4715], ["Ta", 0.3319, 0.6595, 0.8319], ["O", 0.6233, 0.4661, 0.7435], ["N", 0.3351, 0.9395, 0.7393], ["Ta", 0.2113, 0.4513, 0.6818], ["O", 0.1938, 0.5108, 0.5607], ["N", 0.7722, 0.7309, 0.4981], ["O", 0.8921, 0.3943, 0.9827], ["O", 0.4752, 0.2564, 0.8274], ["O", 0.0717, 0.9213, 0.9011], ["O", 0.6919, 0.8553, 0.6173], ["O", 0.7381, 0.6688, 0.7839], ["N", 0.3282, 0.4132, 0.473], ["Ta", 0.3778, 0.919, 0.6824], ["Ta", 0.839, 0.7959, 0.7572], ["O", 0.4508, 0.7579, 0.6692], ["N", 0.9169, 0.9156, 0.9779], ["Ta", 0.6388, 0.538, 0.8013], ["Ta", 0.9801, 0.2775, 0.5146], ["Ta", 0.9287, 0.0778, 0.703], ["O", 0.9144, 0.958, 0.7449], ["O", 0.6169, 0.8957, 0.5353], ["Ta", 0.7273, 0.5475, 0.514], ["O", 0.6715, 0.3788, 0.8248], ["N", 0.9768, 0.9378, 0.6554], ["Ta", 0.6397, 0.1871, 0.8217], ["O", 0.9838, 0.1654, 0.6457], ["O", 0.789, 0.5296, 0.644], ["O", 0.0372, 0.5227, 0.7866], ["O", 0.6596, 0.9725, 0.9527], ["O", 0.5567, 0.6959, 0.9663], ["N", 0.3944, 0.9124, 0.9742], ["N", 0.568, 0.8512, 0.8906], ["Ta", 0.3382, 0.1767, 0.8449], ["O", 0.859, 0.4881, 0.4852], ["O", 0.8712, 0.8914, 0.8512], ["O", 0.9769, 0.7566, 0.7932], ["Ta", 0.6468, 0.0048, 0.6328], ["Ta", 0.9398, 0.0305, 0.6008], ["O", 0.6602, 0.3173, 0.9471], ["O", 0.1309, 0.044, 0.5974], ["Ta", 0.5884, 0.6862, 0.909], ["Ta", 0.1188, 0.3866, 0.5911], ["O", 0.9748, 0.1253, 0.5481], ["Ta", 0.9986, 0.3678, 0.7596], ["O", 0.7553, 0.074, 0.6894], ["O", 0.7192, 0.5419, 0.9419], ["O", 0.7687, 0.7529, 0.913], ["Ta", 0.0079, 0.0272, 0.9408], ["O", 0.9832, 0.6561, 0.9581], ["O", 0.1958, 0.7478, 0.8506], ["Ta", 0.9306, 0.5639, 0.6735], ["O", 0.4202, 0.8996, 0.4812], ["O", 0.8926, 0.8932, 0.5669], ["O", 0.6712, 0.5768, 0.8649], ["O", 0.1204, 0.8323, 0.7325], ["Ta", 0.4914, 0.9938, 0.9335], ["O", 0.8368, 0.2527, 0.4883], ["O", 0.898, 0.4549, 0.7218], ["N", 0.118, 0.1736, 0.4791], ["Ta", 0.5016, 0.945, 0.8366], ["O", 0.3708, 0.4253, 0.7077], ["O", 0.5507, 0.2195, 0.7195]]}, "structure_after_r2scan": {"lattice_angstrom": [[11.115, 0.0, 0.0], [0.0, 11.115, 0.0], [0.0, 0.0, 31.232]], "sites_fractional": [["Ga", 0.0555, 0.0255, 0.4496], ["Ga", 0.2284, 0.2791, 0.4476], ["Ga", 0.9857, 0.504, 0.445], ["Ga", 0.3081, 0.7794, 0.4528], ["Ga", 0.5053, 0.008, 0.4443], ["Ga", 0.7221, 0.2057, 0.4463], ["Ga", 0.4686, 0.4673, 0.4451], ["Ga", 0.747, 0.7536, 0.4401], ["P", 0.1072, 0.3783, 0.3966], ["As", 0.3642, 0.1352, 0.4051], ["P", 0.1482, 0.8766, 0.4066], ["As", 0.3819, 0.6277, 0.4005], ["P", 0.6194, 0.3606, 0.404], ["As", 0.8803, 0.1075, 0.4038], ["P", 0.6198, 0.8762, 0.4], ["As", 0.871, 0.6294, 0.3967], ["Ga", 0.9977, 0.2423, 0.356], ["Ga", 0.2496, 0.0047, 0.3574], ["Ga", 0.0129, 0.7565, 0.3578], ["Ga", 0.2415, 0.5023, 0.357], ["Ga", 0.5004, 0.2455, 0.357], ["Ga", 0.7478, 0.9978, 0.3559], ["Ga", 0.5054, 0.7471, 0.3546], ["Ga", 0.7372, 0.4934, 0.3572], ["P", 0.125, 0.125, 0.3114], ["As", 0.375, 0.375, 0.3114], ["P", 0.125, 0.625, 0.3114], ["As", 0.375, 0.875, 0.3114], ["P", 0.625, 0.125, 0.3114], ["As", 0.875, 0.375, 0.3114], ["P", 0.625, 0.625, 0.3114], ["As", 0.875, 0.875, 0.3114], ["Ga", 0.0044, 0.0, 0.2669], ["Ga", 0.2456, 0.25, 0.2669], ["Ga", 0.0044, 0.5, 0.2669], ["Ga", 0.2456, 0.75, 0.2669], ["Ga", 0.5044, 0.0, 0.2669], ["Ga", 0.7456, 0.25, 0.2669], ["Ga", 0.5044, 0.5, 0.2669], ["Ga", 0.7456, 0.75, 0.2669], ["P", 0.125, 0.375, 0.2224], ["As", 0.375, 0.125, 0.2224], ["P", 0.125, 0.875, 0.2224], ["As", 0.375, 0.625, 0.2224], ["P", 0.625, 0.375, 0.2224], ["As", 0.875, 0.125, 0.2224], ["P", 0.625, 0.875, 0.2224], ["As", 0.875, 0.625, 0.2224], ["Ga", 0.0044, 0.25, 0.1779], ["Ga", 0.2456, 0.0, 0.1779], ["Ga", 0.0044, 0.75, 0.1779], ["Ga", 0.2456, 0.5, 0.1779], ["Ga", 0.5044, 0.25, 0.1779], ["Ga", 0.7456, 0.0, 0.1779], ["Ga", 0.5044, 0.75, 0.1779], ["Ga", 0.7456, 0.5, 0.1779], ["P", 0.125, 0.125, 0.1335], ["As", 0.375, 0.375, 0.1335], ["P", 0.125, 0.625, 0.1335], ["As", 0.375, 0.875, 0.1335], ["P", 0.625, 0.125, 0.1335], ["As", 0.875, 0.375, 0.1335], ["P", 0.625, 0.625, 0.1335], ["As", 0.875, 0.875, 0.1335], ["Ga", 0.0056, 0.0025, 0.0867], ["Ga", 0.2469, 0.2476, 0.0881], ["Ga", 0.0047, 0.5035, 0.087], ["Ga", 0.2444, 0.7447, 0.0892], ["Ga", 0.5039, 0.0063, 0.0888], ["Ga", 0.7431, 0.2518, 0.0884], ["Ga", 0.5009, 0.505, 0.0882], ["Ga", 0.7414, 0.7519, 0.0916], ["P", 0.1264, 0.3701, 0.0416], ["As", 0.3846, 0.1348, 0.0425], ["P", 0.1329, 0.8711, 0.044], ["As", 0.3665, 0.623, 0.0403], ["P", 0.6189, 0.3773, 0.0449], ["As", 0.8716, 0.1318, 0.0401], ["P", 0.6276, 0.8771, 0.0463], ["As", 0.8686, 0.6381, 0.0459], ["Ga", 0.9798, 0.2824, 0.9948], ["Ga", 0.2751, 0.9847, 0.0025], ["Ga", 0.9823, 0.7772, 0.0009], ["Ga", 0.2661, 0.4644, 0.9959], ["Ga", 0.5074, 0.2648, 0.9904], ["Ga", 0.7657, 0.9755, 0.9993], ["Ga", 0.4805, 0.7794, 0.0042], ["Ga", 0.761, 0.4856, 0.0055], ["Ta", 0.0475, 0.8113, 0.8481], ["O", 0.0345, 0.4388, 0.6484], ["Ta", 0.6783, 0.393, 0.9085], ["O", 0.487, 0.5472, 0.8064], ["Ta", 0.1151, 0.6425, 0.7629], ["O", 0.2898, 0.2449, 0.8797], ["O", 0.4419, 0.7878, 0.8138], ["O", 0.9593, 0.367, 0.5694], ["N", 0.1988, 0.2907, 0.6445], ["O", 0.5767, 0.3811, 0.648], ["O", 0.9931, 0.6699, 0.6369], ["Ta", 0.5232, 0.3629, 0.7038], ["O", 0.1586, 0.2547, 0.5577], ["Ta", 0.6446, 0.4985, 0.6068], ["N", 0.8758, 0.4199, 0.8974], ["O", 0.3058, 0.6719, 0.4988], ["O", 0.6781, 0.8873, 0.7597], ["O", 0.1593, 0.0472, 0.9658], ["Ta", 0.7422, 0.8016, 0.5528], ["O", 0.3863, 0.3651, 0.9698], ["O", 0.8802, 0.0677, 0.8965], ["Ta", 0.1575, 0.1248, 0.6524], ["O", 0.9731, 0.2777, 0.8261], ["N", 0.5103, 0.0624, 0.7918], ["Ta", 0.7681, 0.9277, 0.8882], ["N", 0.1131, 0.0687, 0.7108], ["Ta", 0.6081, 0.0322, 0.7375], ["O", 0.446, 0.6573, 0.8846], ["O", 0.5087, 0.4124, 0.9003], ["O", 0.2174, 0.4736, 0.9385], ["N", 0.4119, 0.0078, 0.8709], ["O", 0.4887, 0.5789, 0.6026], ["O", 0.1306, 0.3433, 0.7347], ["N", 0.5328, 0.971, 0.6844], ["O", 0.2994, 0.4911, 0.8576], ["O", 0.3071, 0.0428, 0.6522], ["N", 0.3698, 0.8019, 0.5772], ["O", 0.0987, 0.9468, 0.5044], ["O", 0.1071, 0.609, 0.4618], ["Ta", 0.3611, 0.677, 0.6206], ["O", 0.7233, 0.1387, 0.7686], ["N", 0.6797, 0.0295, 0.8494], ["O", 0.2204, 0.802, 0.6533], ["O", 0.5154, 0.0202, 0.5944], ["Ta", 0.3354, 0.395, 0.9055], ["O", 0.7724, 0.0824, 0.6066], ["N", 0.8873, 0.7084, 0.7108], ["O", 0.4826, 0.1417, 0.9466], ["O", 0.9832, 0.6568, 0.8723], ["Ta", 0.9096, 0.2625, 0.882], ["O", 0.2609, 0.5429, 0.6409], ["O", 0.7344, 0.245, 0.8755], ["O", 0.5827, 0.5408, 0.4812], ["Ta", 0.1566, 0.0751, 0.5354], ["O", 0.0014, 0.2136, 0.9358], ["N", 0.1035, 0.579, 0.7072], ["N", 0.6779, 0.4198, 0.5573], ["O", 0.0679, 0.406, 0.4924], ["Ta", 0.8929, 0.5998, 0.9167], ["O", 0.2767, 0.6156, 0.7739], ["O", 0.3225, 0.0524, 0.5395], ["O", 0.2556, 0.1121, 0.7931], ["O", 0.7131, 0.6425, 0.5732], ["Ta", 0.0552, 0.7881, 0.6733], ["Ta", 0.1831, 0.9792, 0.7573], ["Ta", 0.4405, 0.9251, 0.5465], ["Ta", 0.2159, 0.5317, 0.4988], ["O", 0.9287, 0.2058, 0.739], ["O", 0.1058, 0.9312, 0.8099], ["O", 0.6139, 0.1046, 0.4704], ["Ta", 0.3515, 0.6409, 0.8313], ["O", 0.6099, 0.4652, 0.7386], ["N", 0.3327, 0.9186, 0.7383], ["Ta", 0.2004, 0.4353, 0.6851], ["O", 0.1861, 0.5079, 0.5606], ["N", 0.7639, 0.7269, 0.4982], ["O", 0.8914, 0.4123, 0.9833], ["O", 0.4927, 0.2606, 0.8307], ["O", 0.0715, 0.9069, 0.8984], ["O", 0.6848, 0.8465, 0.6173], ["O", 0.7382, 0.6538, 0.7848], ["N", 0.3213, 0.4122, 0.472], ["Ta", 0.3697, 0.9044, 0.681], ["Ta", 0.836, 0.7853, 0.7604], ["O", 0.4398, 0.7436, 0.6668], ["N", 0.9133, 0.9174, 0.9716], ["Ta", 0.6469, 0.5165, 0.7992], ["Ta", 0.9779, 0.2753, 0.5156], ["Ta", 0.9187, 0.0682, 0.7047], ["O", 0.9066, 0.9445, 0.7461], ["O", 0.6094, 0.8893, 0.535], ["Ta", 0.719, 0.5442, 0.5139], ["O", 0.7052, 0.3585, 0.8074], ["N", 0.966, 0.9253, 0.6548], ["Ta", 0.6492, 0.1843, 0.8186], ["O", 0.9731, 0.1515, 0.6484], ["O", 0.7835, 0.5186, 0.6451], ["O", 0.0451, 0.5041, 0.7908], ["O", 0.677, 0.9819, 0.9469], ["O", 0.5626, 0.6953, 0.9629], ["N", 0.4042, 0.9053, 0.9708], ["N", 0.5956, 0.847, 0.8867], ["Ta", 0.3663, 0.1467, 0.8361], ["O", 0.8482, 0.4876, 0.4837], ["O", 0.8735, 0.8656, 0.8466], ["O", 0.9789, 0.7354, 0.7927], ["Ta", 0.6399, 0.995, 0.6335], ["Ta", 0.9293, 0.023, 0.6007], ["O", 0.6539, 0.3025, 0.9558], ["O", 0.1205, 0.0374, 0.598], ["Ta", 0.603, 0.6765, 0.9069], ["Ta", 0.1134, 0.3846, 0.5932], ["O", 0.9688, 0.1201, 0.5488], ["Ta", 0.9895, 0.3543, 0.766], ["O", 0.7454, 0.0535, 0.6899], ["O", 0.7184, 0.5375, 0.9441], ["O", 0.7825, 0.7378, 0.911], ["Ta", 0.0141, 0.0222, 0.9385], ["O", 0.9915, 0.6544, 0.9591], ["O", 0.1983, 0.7245, 0.8417], ["Ta", 0.92, 0.552, 0.6777], ["O", 0.415, 0.8966, 0.4813], ["O", 0.8863, 0.8862, 0.5663], ["O", 0.6705, 0.5499, 0.8642], ["O", 0.117, 0.8126, 0.7339], ["Ta", 0.5022, 0.9866, 0.9304], ["O", 0.8378, 0.2512, 0.4874], ["O", 0.8931, 0.4443, 0.7274], ["N", 0.1137, 0.1719, 0.4798], ["Ta", 0.525, 0.9238, 0.8329], ["O", 0.3602, 0.4068, 0.7074], ["O", 0.5429, 0.2059, 0.7185]]}, "definitions": "The barrier for holes is the channel's valence edge less the insulator's, and that for electrons is the insulator's conduction edge less the channel's. By our own rule, the glass's valence edge passes over one filled level for every 20 anions, which in oxides usually puts it 0.2 to 0.7 eV under the highest, and with nitrogen can put it further. Its conduction edge passes over up to as many empty levels that are spread over fewer than ten atoms.", "run_times": ["r²SCAN and HSE06 on the channel's crystal in our DFT code (8 atoms): 49 s on 16 vCPUs (AMD EPYC).", "melt, quench and vibrations of the glass with PET-MAD, 6 runs (98 atoms): 875 to 1,927 s each on 4 vCPUs (AMD EPYC, Intel Xeon).", "r²SCAN relaxation of the glass in our DFT code, 6 runs (98 atoms): 231 to 606 s each on 16 vCPUs (AMD EPYC, Intel Xeon).", "levels of the glass in our DFT code, once with HSE06 and twice with dielectric-dependent PBE0, 6 runs (98 atoms): 158 to 317 s each on 16 vCPUs (AMD EPYC).", "melt and quench of the insulator on the channel with PET-MAD, 10 runs (220 atoms): 683 to 1,591 s each on 16 vCPUs (AMD EPYC, Intel Xeon).", "r²SCAN relaxation of the stack in our DFT code, 10 runs (220 atoms): 181 to 378 s each on 16 vCPUs (AMD EPYC, Intel Xeon)."]}